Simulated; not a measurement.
{"formula": "Dy2O3", "space_group": "Ia-3", "property": "point defect", "of": {"defect": "Dy vacancy", "site": ["Dy", "8a", 0, 0, 0]}, "method": {"name": "HSE06 supercell at one k-point, with the atoms relaxed from where r²SCAN left them after a search in PBEsol, and corrected for its size, with r²SCAN's changes of energy in a larger supercell of 160 atoms", "program": "VASP 6.6.1, with our DFT code for the band gap and the permittivities, and pydefect 0.10.1 for the correction", "known_error": "This sort of defect wasn't checked systematically, but donors' levels deeper than 0.1 eV were 0.3 eV from measured ones on average, and anion vacancies' 0.5 eV; it binds localised holes less deeply than our study in r²SCAN, by up to 2 eV in the widest gaps; those tests had no larger supercell and no relaxation in the hybrid."}, "notes": ["An element's sites are numbered in the order in which the structure lists them.", "The remaining notes are on the crystal's structure and ground state.", "Dy is calculated as trivalent, with its 4f electrons held in the core, so their moment and levels are left out. Its PAW file is pslibrary's, regenerated with an added f projector that was set by agreement with VASP.", "The gap in r²SCAN is usually too narrow, but the 4f levels that are left out, above all Pr's and Tb's, can really lie inside a wide gap, and make the real one narrower still."], "caution": "Some of these results are doubtful; see the notes after them.", "structure": {"cell": {"a": 10.598}, "sites": [["Dy", "8a", 0, 0, 0], ["Dy", "24d", 0.2825, 0, 0.25], ["O", "48e", 0.0986, 0.141, 0.6295]], "relaxed_in": "r²SCAN", "starting_structure": "a calculated one from the Materials Project"}, "values": {"stable_charges": null, "transition_levels": null}, "ground_state": {"method": "r²SCAN", "program": "our DFT code", "energy_above_hull_meV_per_atom": 0, "magnetic_order_without_4f_moments": "none"}, "notes_on_the_results": {"notes": ["Charges from +3 to −3 were calculated, in a supercell of 80 atoms whose images lie 10.6 Å apart. There, at one mean-value k-point, away from Γ, VASP relaxed 109 defect structures with PBEsol, and then, with r²SCAN, the best at each charge that the defect held. A relaxation stops, often at its first step in the second functional, once it is predicted to gain under 4 meV more in the first or 8 meV in the second, and that gain is counted. One that runs out of steps may have up to 50 meV left. The size correction (after Kumagai and Oba) uses a static permittivity of 12.8. Each of two sites of Dy had its own search through the charges. The numbers here are for the site Dy1, on which the defect costs least in r²SCAN, to within 0.1 eV, in mid-gap.", "VASP then relaxed the perfect cell and eight of the defect's structures in HSE06, on the same lattice. The perfect cell's atoms moved by up to 0.01 Å, which gained 0.01 eV, and the defect's structures were given the same moves beforehand. The valence-band top is the perfect cell's highest level, moved by r²SCAN's step from its k-point to the true top, and the gap of 5.5 eV is HSE06's by our DFT code. The 4f electrons of Dy are held in the core, so any band edge, level or trapping that they would bring is left out.", "With r²SCAN, VASP also relaxed the states that are stable or nearly so in a larger supercell, of 160 atoms whose images lie 15.0 Å apart, and corrected them likewise. That changed their energies by +0.14 eV at +1, +0.11 eV at 0, −0.03 eV at −2 and −0.04 eV at −3. HSE06 wasn't run in that cell, and its energies at those charges are given the same changes.", "Its levels in HSE06 aren't settled, since not every run finished soundly.", "Counting from the valence-band top, the study from r²SCAN's energies, in the same gap, has (+1/0) at 1.02 eV; (0/−2) unsettled at 1.10 eV; (−2/−3) at 1.94 eV. That study's energy at a charge of −2 isn't plain r²SCAN's, whose self-interaction tends to spread a carrier. The trapped hole's energy is taken from its orbital, as calculated in the same structure without that carrier. Not all of that study's levels are settled.", "These further numbers aren't settled. By HSE06's own states, at +2, +1, 0, −1, −2 and −3, (+2/+1) lies 0.85 eV above the valence-band top, (+1/0) lies 1.11 eV above the valence-band top, (0/−2) lies 1.44 eV above the valence-band top and (−2/−3) lies 1.51 eV above the valence-band top.", "The remaining notes are on the crystal's structure and ground state.", "Only estimates put some other structures of this formula higher, so one may still be lower. They rest partly on a stored DFT result in VASP's r²SCAN+rVV10, shifted by a fit to the scale of our DFT code's r²SCAN, and partly on a structure that a learned potential relaxed, and DFT didn't."]}, "run_times": {"this_property": ["Our DFT code, r²SCAN single point (40 atoms, 3×3×3 k-mesh): 10 s on 4 vCPUs (AMD EPYC).", "Our DFT code, HSE06 single point with band energies (40 atoms, 2×2×2 k-mesh, bands at 2 k-points): 2.6 min on 16 vCPUs (AMD EPYC).", "Our DFT code, r²SCAN single point with band energies (40 atoms, 32 k-points, bands at 4 k-points): 18 s on 4 vCPUs (AMD EPYC).", "Our DFT code, r²SCAN DFPT Γ-point phonons, permittivity and Born charges with their ground state (40 atoms, 3×3×3 k-mesh): 9.3 min on 16 vCPUs (AMD EPYC).", "pydefect, finite-size charge corrections, 137 runs: 2 to 5 s each on 4 vCPUs, summing to 5.7 min.", "Its runs, timed or not, include those on the perfect crystal, and the semilocal search for the defect's structures."]}}